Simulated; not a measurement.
{"formula": "GaP", "space_group": "F-43m", "property": "a dopant's or impurity's charge states, levels and formation energy", "of": {"defect": "Ba on Ga's site"}, "series": ["Guests on Ga's site in GaP (F-43m)", "Ba on Ga's site in different crystals"], "results": {"r²SCAN": {"method": {"name": "r²SCAN supercell at one k-point, searched from several starting structures in PBEsol, corrected for its size, and set against HSE06's band edges, with the energies of the states that are stable or nearly so from a larger supercell of 128 atoms", "program": "VASP 6.6.1 for the supercells and the alignment of the band edges, and our DFT code for the host's permittivities, gap in HSE06 and competing phases, with our own scripts for the search, the relaxations and the size correction", "known_error": "As it's run here, 23 levels of single acceptors were 0.20 eV from measured ones on average, or 48% of their mean depth, and mostly too deep. It gave no value for 1 more, which may be the harder ones. The tests of the method as it's run here weren't blind: the calculation, and our rules for which values count, were refined after results on those cases had been seen, though nothing was fitted to them. With earlier builds and no larger supercell, a blind test missed our pass mark on 15 acceptors, whose depths were 0.20 eV from measured ones on average (75% of the mean depth), and mostly too large. Formation energies were checked only for 8 interstitial 3d metals in Si, and were 0.43 eV (16%) from measured ones on average, and mostly too low.", "formation_energies": "They are VASP's, all lowered by 0.02 eV, which is our DFT code's difference from it on single points at a charge of −1, each with its own elements. That is because VASP's PAW files here are lighter."}, "values": {"host_band_gap_in_HSE06_eV": 2.26, "stable_charges": [1, 0, -1], "transition_levels": [{"charges": "+1/0", "above_valence_band_eV": 0.44, "below_conduction_band_eV": 1.82}, {"charges": "0/-1", "above_valence_band_eV": 1.12, "below_conduction_band_eV": 1.14}], "formation_energy_with_fermi_level_at_valence_band_top_eV": {"+1": 1.89, "0": 2.33, "-1": 3.45}, "formation_energy_with_fermi_level_in_mid_gap_eV": 2.32, "growth_for_these_energies": {"chemical_potentials_from_elements_at_0_K_eV": {"Ba": 0.0, "Ga": 0.0}}, "unpaired_electrons": {"+1": 0, "0": 1, "-1": 0}, "capture_of_a_carrier": {"charge_before": 0, "captures": "electron", "zero_phonon_line_eV": 1.14, "relaxation_energy_eV": 0.21, "mean_phonon_energy_meV": 33, "huang_rhys_factor": 6.2, "classical_barrier_to_nonradiative_capture_eV": 1.05, "emission_peak_if_radiative_eV": 0.93, "emission_width_at_300_K_eV": 0.26}}, "bader_charges": {"method": "Bader's partition of r²SCAN's density in our DFT code, on VASP's structures and spins, in units of e. They are usually much smaller than formal charges.", "by_the_cell's_charge": {"+1": {"guest": 1.3, "atom_that_it_replaces": 0.92, "nearest_neighbours": [{"element": "Ga", "count": 4, "mean_charge": 0.87, "in_the_perfect_crystal": 0.92}, {"element": "P", "count": 6, "mean_charge": -0.92, "in_the_perfect_crystal": -0.92}]}, "0": {"guest": 1.25, "atom_that_it_replaces": 0.92, "nearest_neighbours": [{"element": "Ga", "count": 4, "mean_charge": 0.88, "in_the_perfect_crystal": 0.92}, {"element": "P", "count": 4, "mean_charge": -0.97, "in_the_perfect_crystal": -0.92}]}, "−1": {"guest": 1.24, "atom_that_it_replaces": 0.92, "nearest_neighbours": [{"element": "Ga", "count": 4, "mean_charge": 0.86, "in_the_perfect_crystal": 0.92}, {"element": "P", "count": 4, "mean_charge": -1.04, "in_the_perfect_crystal": -0.92}]}}}, "second_code": {"method": "Our DFT code repeated the stable states in r²SCAN as single points on VASP's structures and spins, with its own PAW files and its own energies of the elements. It then searched each for a lower electronic state, with the spin free and the atoms held. The structures, the band edges, any change in a larger supercell and any hydrogen-like estimate are taken from the first calculation, so those aren't checked.", "levels_above_valence_band": {"(+1/0)": {"VASP_eV": 0.44, "dft_eV": 0.46, "difference_as_percent_of_the_gap": 0.9}, "(0/−1)": {"VASP_eV": 1.12, "dft_eV": 1.1, "difference_as_percent_of_the_gap": -0.8}}, "formation_energy_from_the_elements_in_mid_gap": {"VASP_eV": 2.34, "dft_eV": 2.32, "difference_as_percent": -0.8}, "search_by_charge": {"+1": "It found no state more than 0.05 eV lower.", "0": "It found no state more than 0.05 eV lower.", "−1": "It found no state more than 0.05 eV lower."}}, "g0w0": {"method": "Our DFT code ran G₀W₀ from r²SCAN, without spin–orbit coupling, on the host's own cell, with a k-mesh of 4×4×4, and on the defect's closed shells, with the supercell's 54 sites and one k-point. A closed shell's quasiparticle gives the level with the atoms held, and our own code corrects that for the cell's size, taking its charge as a point. VASP's energy of the relaxation that follows is added where an electron leaves, and subtracted where one arrives. A level that takes several electrons at once is the mean of its steps. These levels weren't converged in the cell's size or checked against measurements, and a d or f level can depend strongly on the functional from which G₀W₀ starts.", "host's_gap_eV": 2.4, "levels": {"(+1/0)": {"r²SCAN's_level_as_percent_of_HSE06's_gap": 19, "G₀W₀'s_level_above_its_valence_band_eV": 0.6, "as_percent_of_its_gap": 25, "steps": [{"from_charge": 1, "to_charge": 0, "G₀W₀'s_level_with_the_atoms_held_eV": 1.83, "r²SCAN's_relaxation_energy_in_the_first_supercell_eV": 0.67, "change_in_a_larger_supercell_eV": -0.56}]}, "(0/−1)": {"r²SCAN's_level_as_percent_of_HSE06's_gap": 50, "G₀W₀'s_level_above_its_valence_band_eV": 1.17, "as_percent_of_its_gap": 49, "steps": [{"from_charge": -1, "to_charge": 0, "G₀W₀'s_level_with_the_atoms_held_eV": 1.19, "r²SCAN's_relaxation_energy_in_the_first_supercell_eV": 0.23, "change_in_a_larger_supercell_eV": -0.25}]}}}}, "HSE06": {"method": {"name": "HSE06 supercell at one k-point, with the atoms relaxed from where r²SCAN left them after a search in PBEsol, and corrected for its size, with r²SCAN's changes of energy in a larger supercell of 128 atoms", "program": "Our DFT code, after the semilocal runs in VASP 6.6.1, with our own scripts for the search, the relaxations and the size correction", "known_error": "As it's run here, 22 levels of single acceptors were 0.12 eV from measured ones on average, or 29% of their mean depth. It gave no value for 2 more, which may be the harder ones. The tests of the method as it's run here weren't blind: the calculation, and our rules for which values count, were refined after results on those cases had been seen, though nothing was fitted to them."}, "values": {"host_band_gap_eV": 2.26, "stable_charges": [1, 0, -1], "transition_levels": [{"charges": "+1/0", "above_valence_band_eV": 0.52, "below_conduction_band_eV": 1.74}, {"charges": "0/-1", "above_valence_band_eV": 1.04, "below_conduction_band_eV": 1.22}], "capture_of_a_carrier": {"charge_before": 0, "captures": "electron", "zero_phonon_line_eV": 1.22, "relaxation_energy_eV": 0.3, "mean_phonon_energy_meV": 33, "huang_rhys_factor": 8.9, "classical_barrier_to_nonradiative_capture_eV": 0.72, "emission_peak_if_radiative_eV": 0.92, "emission_width_at_300_K_eV": 0.31}}}, "DD-RSH-CAM": {"method": {"name": "DD-RSH-CAM supercell at one k-point, with the atoms relaxed from where r²SCAN left them after a search in PBEsol, and corrected for its size, with r²SCAN's changes of energy in a larger supercell of 128 atoms", "program": "Our DFT code, after the semilocal runs in VASP 6.6.1, with our own scripts for the search, the relaxations and the size correction", "known_error": "As it's run here, 20 levels of single acceptors were 0.53 eV from measured ones on average, or 122% of their mean depth, and mostly too deep. We count that as a miss. It gave no value for 4 more, which may be the harder ones. The tests of the method as it's run here weren't blind: the calculation, and our rules for which values count, were refined after results on those cases had been seen, though nothing was fitted to them."}, "values": {"host_band_gap_eV": 2.31, "stable_charges": [1, 0, -1], "transition_levels": [{"charges": "+1/0", "above_valence_band_eV": 0.63, "below_conduction_band_eV": 1.68}, {"charges": "0/-1", "above_valence_band_eV": 1.15, "below_conduction_band_eV": 1.17}], "capture_of_a_carrier": {"charge_before": 0, "captures": "electron", "zero_phonon_line_eV": 1.17, "relaxation_energy_eV": 0.29, "mean_phonon_energy_meV": 32, "huang_rhys_factor": 9.1, "classical_barrier_to_nonradiative_capture_eV": 0.65, "emission_peak_if_radiative_eV": 0.87, "emission_width_at_300_K_eV": 0.31}}}}, "agreement": "The functionals r²SCAN, HSE06 and DD-RSH-CAM agree that this defect can turn positive (a donor level) or negative (an acceptor level), and that it is stable at a charge of +1, 0 and −1. A level counts here however deep it is, and needn't dope the crystal. Of the levels that can be compared, (+1/0) differs most: r²SCAN, HSE06 and DD-RSH-CAM put it 19%, 23% and 27% of the way up their gaps, and differ by 8% of the gap. These results aren't independent: the hybrids start from r²SCAN's structures and spins, or from each other's, and try no other charge, and r²SCAN takes HSE06's band edges.", "formation_energy_from_the_elements_in_mid_gap": {"about": "The guest comes from its element at 0 K, and any atom that it replaces returns to its own, so no compound limits their chemical potentials. The Fermi level is in the middle of HSE06's gap, and each method has its own lowest charge there. The elements have r²SCAN's structures and magnetic orders in each method, but for weak moments and moves worth under 0.05 eV, and any change that r²SCAN found in a larger supercell is added in each. Unless it's noted otherwise, the r²SCAN and rev-vdW-DF2 values are VASP's, shifted by our DFT code's difference from it on single points in r²SCAN. The HSE06 value comes from the same code and supercells as its levels, with no dispersion forces. The rev-vdW-DF2 value comes from single points in VASP on r²SCAN's structures and spins, at each charge within 0.5 eV of the lowest in r²SCAN. HSE06's and rev-vdW-DF2's formation energies haven't been checked against measurements.", "r²SCAN": {"program": "VASP, shifted towards our DFT code", "charge": -1, "energy_eV": 2.32}, "HSE06": {"program": "our DFT code", "charge": -1, "energy_eV": 2.5, "by_charge_with_fermi_level_at_valence_band_top_eV": {"+1": 2.07, "0": 2.59, "−1": 3.63}}, "rev-vdW-DF2": {"program": "VASP, shifted towards our DFT code", "charge": -1, "energy_eV": 1.94}, "agreement": {"on_the_sign": "they agree", "spread_eV": 0.56, "spread_as_percent_of_the_mean_size": 25}}, "explaining_quantities": {"about": "These are for the first supercell, and the charges that came out stable, except those whose energy is only an estimate. Each functional relaxes from the last one's structure, and stops once it's predicted to gain under 8 meV more (16 in r²SCAN, after its first step), so distances may be a few hundredths of an Å off its own minimum, or still the last one's. One k-point can split bonds that should be equal, by as much as 6% for a soft centre in a narrow gap, and so a splitting of that size doesn't show a real distortion. A guest's move off its site may be false too. Orbitals are Kohn–Sham ones at the supercell's one k-point, which misses the band edges, and count from that functional's own valence-band top with no correction for the cell's charge, so they aren't transition levels. The nearest atoms needn't all be bonded.", "host_band_edges_on_r²SCAN's_structure_with_the_mean_potentials_aligned": {"r²SCAN": {"valence_band_top_eV": 0.0, "conduction_band_bottom_eV": 1.85}, "HSE06": {"valence_band_top_eV": -0.25, "conduction_band_bottom_eV": 2.01}}, "host_static_permittivity_in_r²SCAN_principal_values": [11.4, 11.4, 11.4], "r²SCAN": {"moments_and_shares": "within VASP's atomic spheres", "nearest_atoms_of_the_replaced_atom_Å": {"P": [2.36, 2.36, 2.36, 2.36]}, "by_charge": {"+1": {"nearest_atoms_Å": {"P": [2.85, 2.92, 2.99, 3.0, 3.38, 3.39], "Ga": [3.32, 3.33, 3.43, 3.43]}, "guest_off_its_site_Å": 1.12, "largest_move_of_a_host_atom_Å": 1.2, "the_cell's_moment_μB": 0, "highest_filled_orbital": {"eV": -0.23, "percent_on_the_guest": 1}, "lowest_empty_orbital": {"eV": 1.49, "percent_on_the_guest": 6}}, "0": {"nearest_atoms_Å": {"P": [2.82, 2.82, 2.94, 2.96], "Ga": [3.4, 3.41, 3.43, 3.44]}, "guest_off_its_site_Å": 0.98, "largest_move_of_a_host_atom_Å": 0.89, "the_cell's_moment_μB": 1, "moment_on_the_guest_μB": 0.04, "highest_filled_orbital": {"eV": 0.56, "percent_on_the_guest": 7}, "lowest_empty_orbital": {"eV": 1.2, "percent_on_the_guest": 8}}, "-1": {"nearest_atoms_Å": {"P": [2.88, 2.89, 2.91, 2.94], "Ga": [3.37, 3.42, 3.43, 3.48]}, "guest_off_its_site_Å": 0.95, "largest_move_of_a_host_atom_Å": 1.03, "the_cell's_moment_μB": 0, "highest_filled_orbital": {"eV": 0.85, "percent_on_the_guest": 7}, "lowest_empty_orbital": {"eV": 2.26, "percent_on_the_guest": 1}}}}, "HSE06": {"moments_and_shares": "Hirshfeld's and Voronoi's, in our DFT code", "nearest_atoms_of_the_replaced_atom_Å": {"P": [2.36, 2.36, 2.36, 2.36]}, "by_charge": {"+1": {"nearest_atoms_Å": {"P": [2.85, 2.91, 2.99, 3.0, 3.33, 3.34], "Ga": [3.31, 3.31, 3.42, 3.42]}, "guest_off_its_site_Å": 1.14, "largest_move_of_a_host_atom_Å": 1.2, "the_cell's_moment_μB": 0, "highest_filled_orbital": {"eV": -0.29, "percent_on_the_guest": 2}, "lowest_empty_orbital": {"eV": 2.0, "percent_on_the_guest": 8}}, "0": {"nearest_atoms_Å": {"P": [2.81, 2.82, 2.96, 2.97], "Ga": [3.39, 3.39, 3.42, 3.42]}, "guest_off_its_site_Å": 1.02, "largest_move_of_a_host_atom_Å": 0.9, "the_cell's_moment_μB": 1, "moment_on_the_guest_μB": 0.08, "highest_filled_orbital": {"eV": 0.57, "percent_on_the_guest": 6}, "lowest_empty_orbital": {"eV": 1.57, "percent_on_the_guest": 7}}, "-1": {"nearest_atoms_Å": {"P": [2.87, 2.88, 2.92, 2.95], "Ga": [3.37, 3.42, 3.43, 3.48]}, "guest_off_its_site_Å": 0.96, "largest_move_of_a_host_atom_Å": 1.03, "the_cell's_moment_μB": 0, "highest_filled_orbital": {"eV": 0.83, "percent_on_the_guest": 6}, "lowest_empty_orbital": {"eV": 2.68, "percent_on_the_guest": 1}}}}, "DD-RSH-CAM": {"moments_and_shares": "Hirshfeld's and Voronoi's, in our DFT code", "nearest_atoms_of_the_replaced_atom_Å": {"P": [2.36, 2.36, 2.36, 2.36]}, "by_charge": {"+1": {"nearest_atoms_Å": {"P": [2.85, 2.91, 2.97, 2.97, 3.3, 3.31], "Ga": [3.3, 3.31, 3.41, 3.41]}, "guest_off_its_site_Å": 1.16, "largest_move_of_a_host_atom_Å": 1.2, "the_cell's_moment_μB": 0, "highest_filled_orbital": {"eV": -0.28, "percent_on_the_guest": 1}, "lowest_empty_orbital": {"eV": 2.13, "percent_on_the_guest": 8}}, "0": {"nearest_atoms_Å": {"P": [2.81, 2.81, 2.92, 2.93], "Ga": [3.39, 3.39, 3.42, 3.42]}, "guest_off_its_site_Å": 1.02, "largest_move_of_a_host_atom_Å": 0.89, "the_cell's_moment_μB": 1, "moment_on_the_guest_μB": 0.08, "highest_filled_orbital": {"eV": 0.61, "percent_on_the_guest": 6}, "lowest_empty_orbital": {"eV": 1.72, "percent_on_the_guest": 7}}, "-1": {"nearest_atoms_Å": {"P": [2.87, 2.88, 2.89, 2.93], "Ga": [3.36, 3.41, 3.42, 3.48]}, "guest_off_its_site_Å": 0.98, "largest_move_of_a_host_atom_Å": 1.04, "the_cell's_moment_μB": 0, "highest_filled_orbital": {"eV": 0.86, "percent_on_the_guest": 6}, "lowest_empty_orbital": {"eV": 2.75, "percent_on_the_guest": 1}}}}}, "structure": {"host": {"relaxed_in": "r²SCAN", "relaxed_by": "our DFT code", "cell": {"a": 5.452}, "sites": [["Ga", "4a", 0, 0, 0], ["P", "4c", 0.25, 0.25, 0.25]], "starting_structure": "a measured one from the Crystallography Open Database"}, "defect_in_r²SCAN": {"supercell_vectors_Å": [[-8.178, 0.0, 8.178], [0.0, 8.178, 8.178], [-8.178, 8.178, 0.0]], "the_16_nearest_atoms_from_the_guest_by_charge_Å": {"+1": [["P", 1.99, -0.41, -1.99], ["P", -2.02, -0.59, 2.02], ["P", 1.42, 2.38, 1.14], ["P", -1.15, 2.37, -1.43], ["Ga", 0.06, -1.71, 2.85], ["Ga", -2.85, -1.71, -0.06], ["P", -1.19, -2.83, -1.43], ["P", 1.43, -2.83, 1.19], ["Ga", 3.02, -1.63, -0.23], ["Ga", 0.23, -1.63, -3.02], ["Ga", 2.83, 1.16, 2.53], ["Ga", -2.54, 1.15, -2.84], ["Ga", -2.62, 1.55, 2.61], ["P", 1.49, -0.23, 3.95], ["P", -3.96, -0.23, -1.49], ["Ga", 0.13, -4.31, -0.13]], "0": [["P", -1.93, -0.8, 1.89], ["P", 1.89, -0.78, -1.94], ["P", 1.29, 2.31, 1.27], ["P", -1.32, 2.29, -1.33], ["Ga", -0.05, -1.84, 2.86], ["Ga", 2.87, -1.83, -0.06], ["Ga", -2.9, -1.82, 0.0], ["Ga", 0.01, -1.82, -2.92], ["P", 1.32, -3.04, 1.31], ["P", -1.35, -3.03, -1.37], ["Ga", 2.67, 1.05, 2.65], ["Ga", -2.71, 1.04, -2.72], ["Ga", -2.8, 1.13, 2.75], ["Ga", 2.77, 1.13, -2.82], ["P", 1.33, -0.36, 4.05], ["P", 4.07, -0.36, 1.32]], "-1": [["P", 1.89, -0.92, -1.97], ["P", -1.96, -1.0, 1.88], ["P", 1.33, 2.28, 1.24], ["P", -1.31, 2.24, -1.39], ["Ga", -0.01, -1.91, 2.78], ["Ga", -2.85, -1.89, -0.08], ["Ga", 2.86, -1.89, -0.1], ["Ga", 0.01, -1.87, -2.93], ["P", 1.37, -3.14, 1.28], ["P", -1.35, -3.14, -1.44], ["Ga", 2.7, 1.0, 2.61], ["Ga", -2.73, 1.01, 2.67], ["Ga", -2.7, 0.99, -2.78], ["Ga", 2.75, 1.02, -2.81], ["P", 1.35, -0.42, 3.99], ["P", 4.08, -0.41, 1.27]]}}}, "notes": {"on all the methods": ["Charges from +1 to −1 were calculated, in a supercell of 54 atoms whose images lie 11.6 Å apart. There, at one mean-value k-point, away from Γ, VASP relaxed 45 defect structures with PBEsol, and then, with r²SCAN, the best at each charge that the defect held. A relaxation stops, often at its first step in the second functional, once it is predicted to gain under 4 meV more in the first or 8 meV in the second (16 after its first step), and that gain is counted. One that runs out of steps may have up to 50 meV left. The size correction (after Kumagai and Oba) uses a static permittivity of 11.4. Of the structures in PBEsol, 36 began from random distortions, at charges of +1, 0 and −1. Where PBEsol left other forms near the best there, the lowest few were relaxed in r²SCAN too. That stage found no clearly lower state that is counted. Since the first supercell's size can decide between close structures, one more of them, at a charge of −1, was relaxed in r²SCAN in a larger one too. No clearly lower state came of that.", "This Ba has no valence electron left to give once the defect's charge is −1, so at +1 the further holes are on the host's atoms.", "At a charge of +1 the larger supercell changed the energy by far more than is usual, so the two cells may have relaxed to different structures, and the energies and levels there are less sure.", "Only the nearest neighbours are listed, so longer bonds may be left out.", "Every value leaves out spin–orbit coupling, which in r²SCAN narrows the host's gap by 0.03 eV (1%).", "The host was relaxed with its symmetry kept. On a coarser k-mesh that both codes took, VASP's gap with the supercell's PAW files differs from our DFT code's in HSE06 by +0.000 eV (+0.0%), and in DD-RSH-CAM by +0.011 eV (+0.5%).", "DD-RSH-CAM's share of exact exchange comes from the electronic permittivity in r²SCAN, and wasn't made self-consistent. Fitted to the screening in the random-phase approximation on r²SCAN's bands, its inverse range is 1.25 Å⁻¹.", "The search can still miss a lower structure. In 91 settled defects of a random sample, twelve further random starting structures at each charge that they held lowered the least energy at some Fermi level by over 0.1 eV in 11, in r²SCAN's first supercell. The median of those falls was 0.4 eV (17% of the gap), and the largest 1.9 eV. Counting unstable charges too, 27 of 424 states fell by over 0.1 eV. This record's values include no such further random structures.", "To scale any error here, 0.1 eV is 4.4% of this crystal's gap in HSE06. The tests and other runs of ours that the methods' notes cite mostly used earlier builds of the programs."], "on r²SCAN": ["Aligned by the mean electrostatic potential, HSE06's valence-band top lies 0.25 eV below r²SCAN's, and its conduction-band bottom 0.16 eV above r²SCAN's, whose gap is 1.85 eV with the supercell's settings. Unless it is said below, a deep level stays put while those edges move, so its depth changes by that edge's shift.", "With r²SCAN, VASP also relaxed the states that are stable or nearly so in a larger supercell, of 128 atoms whose images lie 15.4 Å apart, and corrected them likewise. That changed their energies by +0.70 eV at +1, +0.14 eV at 0, +0.12 eV at 0 with the hole trapped and −0.11 eV at −1. The results include those changes, while the structures are the first cell's. Any other charge takes the change of the nearest one that was repeated without a trapped carrier. Counting from the valence-band top, the first cell alone gave (+1/0) at 1.00 eV; (0/−1) at 1.37 eV. A still larger cell might move (+1/0), (0/−1) and the formation energy by up to as much again, either way.", "At a charge of −1, it has 4 P at 2.88 to 2.94 Å and 4 Ga at 3.37 to 3.48 Å, where Ga had 4 P at 2.36 Å, and lies 0.9 Å off the site, and 2 P atoms have moved 0.9 to 1.0 Å away from the defect's site. At a charge of 0, with one unpaired electron and 57% of the atoms' spin on two P, it has 4 P at 2.82 to 2.96 Å and 4 Ga at 3.40 to 3.44 Å, where Ga had 4 P at 2.36 Å, and lies 1.0 Å off the site, and 2 P atoms have moved 0.9 Å away from the defect's site. At a charge of +1, it has 6 P at 2.85 to 3.39 Å and 4 Ga at 3.32 to 3.43 Å, where Ga had 4 P at 2.36 Å, and lies 1.1 Å off the site, and one P atom has moved 1.2 Å away from the defect's site, and two P have formed a bond of 2.37 Å.", "At a charge of 0 the defect can capture an electron from the conduction-band bottom, which frees 1.14 eV. The atoms then move, by 2.4 amu^½ Å in mass-weighted distance, and give 0.21 eV to phonons, so the emission peaks at 0.93 eV. That relaxation includes its change of −0.06 eV from the first supercell to the larger one in r²SCAN, since that cell changed the two charges' energies unequally. Of the first supercell's 0.27 eV, 0.04 eV is the correction for the cell's size, mostly for the ions' polarisation beyond it. The motion and its forces are only those within the cell. By the forces that set off that motion, the phonons' mean energy is 33 meV, and so the Huang–Rhys factor is 6.2. That makes the band 0.20 eV wide at half its height in the cold, and 0.26 eV at 300 K. The two states' parabolas cross 1.0 eV up, which is the classical barrier to capture without light. Any error in HSE06's gap passes into these energies. Stiff modes rule the phonons' mean energy, so the Huang–Rhys factor is a lower bound. In our tests of an earlier version of this method in GaN, emission peaks were 0.15 to 0.9 eV too low, or 4 to 26% of its gap.", "The supercell's shape and volume were held, and the strain around this Ba reaches its images, so the formation energies may be too high or too low.", "The formation energies count from the elements at 0 K, and not from a real growth, since a compound that limits that is held out so that predictions can be checked on it. So they don't tell how readily the defect forms, and may be below zero."], "on HSE06": ["Our DFT code then relaxed the perfect cell and four of the defect's structures in HSE06, on the same lattice. The perfect cell's atoms hardly moved. The valence-band top is the perfect cell's highest level, moved by HSE06's step from its k-point to the true top, and the gap of 2.3 eV is HSE06's by our DFT code.", "At each structure's end our DFT code searched for a lower electronic state, with the net spin free. The atoms were held in that search, so it can miss a state that is lower only once they have moved. For the states that count it found none more than 0.03 eV lower.", "With r²SCAN, VASP also relaxed the states that are stable or nearly so in a larger supercell, of 128 atoms whose images lie 15.4 Å apart, and corrected them likewise. That changed their energies by +0.70 eV at +1, +0.14 eV at 0 and −0.11 eV at −1. HSE06 wasn't run in that cell, and its energies at those charges are given the same changes. A still larger cell might move a level by up to as much again, either way. Any other charge takes the change of the nearest one that was repeated without a trapped carrier. Where its own hole is spread and not trapped, that state takes the change of the one without it.", "As the Fermi level rises through the gap, the defect's charge goes from +1 to 0, then −1. (+1/0) lies 0.52 eV above the valence-band top and 1.74 eV below the conduction-band bottom. (0/−1) lies 1.04 eV above the valence-band top and 1.22 eV below the conduction-band bottom.", "Counting from the valence-band top, the study from r²SCAN's energies, in the same gap, has (+1/0) at 0.44 eV; (0/−1) at 1.12 eV.", "At a charge of −1, it has 4 P at 2.87 to 2.95 Å and 4 Ga at 3.37 to 3.48 Å, where Ga had 4 P at 2.36 Å, and lies 1.0 Å off the site, and 2 P atoms have moved 0.9 to 1.0 Å away from the defect's site. At a charge of 0, with one unpaired electron and 50% of the atoms' spin on two P, it has 4 P at 2.81 to 2.97 Å and 4 Ga at 3.39 to 3.42 Å, where Ga had 4 P at 2.36 Å, and lies 1.0 Å off the site, and 2 P atoms have moved 0.9 Å away from the defect's site. At a charge of +1, it has 6 P at 2.85 to 3.34 Å and 4 Ga at 3.31 to 3.42 Å, where Ga had 4 P at 2.36 Å, and lies 1.1 Å off the site, and one P atom has moved 1.2 Å away from the defect's site, and two P have formed a bond of 2.36 Å.", "The defect's own relaxation in HSE06 gained 0.01 eV at +1, 0.01 eV at 0 and 0.01 eV at −1.", "At a charge of 0 the defect can capture an electron from the conduction-band bottom, which frees 1.22 eV. The atoms then move, by 2.6 amu^½ Å in mass-weighted distance, and give 0.30 eV to phonons, so the emission peaks at 0.92 eV. Of that relaxation, 0.04 eV is the correction for the cell's size, mostly for the ions' polarisation beyond it. The motion and its forces are only those within the cell. By the forces that set off that motion, the phonons' mean energy is 33 meV, and so the Huang–Rhys factor is 8.9. That makes the band 0.23 eV wide at half its height in the cold, and 0.31 eV at 300 K. The two states' parabolas cross 0.72 eV up, which is the classical barrier to capture without light. Any error in HSE06's gap passes into these energies. Stiff modes rule the phonons' mean energy, so the Huang–Rhys factor is a lower bound. This hybrid's light, as it's calculated here, wasn't checked against measurement."], "on DD-RSH-CAM": ["Our DFT code then relaxed the perfect cell and four of the defect's structures in DD-RSH-CAM, on the same lattice. The perfect cell's atoms hardly moved. The valence-band top is the perfect cell's highest level, moved by DD-RSH-CAM's step from its k-point to the true top, and the gap of 2.3 eV is DD-RSH-CAM's by our DFT code. DD-RSH-CAM's share of exact exchange falls from 100% at short range to 11% at long range, which is the inverse of the crystal's electronic permittivity, and is half way between at 0.4 Å.", "At each structure's end our DFT code searched for a lower electronic state, with the net spin free. The atoms were held in that search, so it can miss a state that is lower only once they have moved. For the states that count it found none more than 0.03 eV lower.", "With r²SCAN, VASP also relaxed the states that are stable or nearly so in a larger supercell, of 128 atoms whose images lie 15.4 Å apart, and corrected them likewise. That changed their energies by +0.70 eV at +1, +0.14 eV at 0 and −0.11 eV at −1. DD-RSH-CAM wasn't run in that cell, and its energies at those charges are given the same changes. A still larger cell might move a level by up to as much again, either way. Any other charge takes the change of the nearest one that was repeated without a trapped carrier. Where its own hole is spread and not trapped, that state takes the change of the one without it.", "As the Fermi level rises through the gap, the defect's charge goes from +1 to 0, then −1. (+1/0) lies 0.63 eV above the valence-band top and 1.68 eV below the conduction-band bottom. (0/−1) lies 1.15 eV above the valence-band top and 1.17 eV below the conduction-band bottom.", "Counting from the valence-band top, the study from r²SCAN's energies, in HSE06's gap of 2.3 eV, has (+1/0) at 0.44 eV; (0/−1) at 1.12 eV. That puts (+1/0) 1.82 eV and (0/−1) 1.14 eV below HSE06's conduction-band bottom.", "At a charge of −1, it has 4 P at 2.87 to 2.93 Å and 4 Ga at 3.36 to 3.48 Å, where Ga had 4 P at 2.36 Å, and lies 1.0 Å off the site, and 2 P atoms have moved 0.9 to 1.0 Å away from the defect's site. At a charge of 0, with one unpaired electron and 50% of the atoms' spin on two P, it has 4 P at 2.81 to 2.93 Å and 4 Ga at 3.39 to 3.42 Å, where Ga had 4 P at 2.36 Å, and lies 1.0 Å off the site, and 2 P atoms have moved 0.9 Å away from the defect's site. At a charge of +1, it has 6 P at 2.85 to 3.31 Å and 4 Ga at 3.30 to 3.41 Å, where Ga had 4 P at 2.36 Å, and lies 1.2 Å off the site, and one P atom has moved 1.2 Å away from the defect's site, and two P have formed a bond of 2.36 Å.", "The defect's own relaxation in DD-RSH-CAM gained 0.03 eV at +1, 0.02 eV at 0 and 0.02 eV at −1.", "At a charge of 0 the defect can capture an electron from the conduction-band bottom, which frees 1.17 eV. The atoms then move, by 2.7 amu^½ Å in mass-weighted distance, and give 0.29 eV to phonons, so the emission peaks at 0.87 eV. Of that relaxation, 0.04 eV is the correction for the cell's size, mostly for the ions' polarisation beyond it. The motion and its forces are only those within the cell. By the forces that set off that motion, the phonons' mean energy is 32 meV, and so the Huang–Rhys factor is 9.1. That makes the band 0.23 eV wide at half its height in the cold, and 0.31 eV at 300 K. The two states' parabolas cross 0.65 eV up, which is the classical barrier to capture without light. Any error in DD-RSH-CAM's gap passes into these energies. Stiff modes rule the phonons' mean energy, so the Huang–Rhys factor is a lower bound. This hybrid's light, as it's calculated here, wasn't checked against measurement."]}, "run_times": ["HSE06 single point, with a search for lower states, in our DFT code, 2 runs (54 atoms): 87 to 92 s each on 8 vCPUs (AMD EPYC, Intel Xeon).", "HSE06 relaxation, with a search for lower states, in our DFT code, 5 runs (54 atoms): 44 to 416 s each on 8 vCPUs (AMD EPYC, Intel Xeon).", "HSE06 band edges of the host in our DFT code (2 atoms): 6 s on 16 vCPUs (AMD EPYC).", "DD-RSH-CAM single point, with a search for lower states, in our DFT code, 2 runs (54 atoms): 108 to 125 s each on 8 vCPUs (AMD EPYC, Intel Xeon).", "DD-RSH-CAM relaxation, with a search for lower states, in our DFT code, 5 runs (54 atoms): 57 to 544 s each on 8 vCPUs (AMD EPYC, Intel Xeon).", "DD-RSH-CAM band edges of the host in our DFT code (2 atoms): 6 s on 16 vCPUs (AMD EPYC).", "HSE06 single point of a reference in our DFT code, 2 runs (1 to 4 atoms): 9 to 23 s each on 8 vCPUs (AMD EPYC).", "r²SCAN single point, with a search for lower states, in our DFT code, 4 runs (54 atoms): 28 to 72 s each on 8 vCPUs (AMD EPYC).", "r²SCAN single point of a reference in our DFT code, 2 runs (1 to 4 atoms): 6 s each on 8 vCPUs (AMD EPYC, Intel Xeon).", "G₀W₀ of the host in our DFT code (2 atoms): 6 s on 16 vCPUs (AMD EPYC).", "G₀W₀ of a doped supercell in our DFT code, 2 runs (54 atoms): 46 to 65 s each on 16 vCPUs (AMD EPYC, Intel Xeon)."]}